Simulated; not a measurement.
{"series": "The ions of Ni(EtCp)₂₋ₙFₙ, in the gas", "what_changes": "the number of EtCp ligands that F replaces, n", "about": "These values are gathered from the members' own records, and the series may have further members that aren't given here. A pair of members is compared in the methods that have both. The methods disagree on it if two put it in opposite orders, each by more than any stated margin, and it's otherwise too close to tell if one is within that margin. Signs are counted likewise. A percentage is null where the mean size is within the margin. Agreement between methods doesn't show that they're right.", "quantities": [{"quantity": "the vertical ionisation energy, in eV", "methods_and_checks": ["Single points in PySCF, in a triple-zeta basis with diffuse functions (quadruple zeta for CCSD(T)), on ωB97X-D3(BJ) structures, with a shared spin–orbit shift and, unless the value is vertical, zero-point energy. A member may never have been made. The check that follows covers only the members that are marked as within it. On 24 measured vertical ionisation energies of transition metals' compounds (d⁰ and d¹⁰ halides and oxides, metallocenes and two carbonyls), ωB97M-V is off by a mean of 0.22 eV (2.3%), which passes the limit of 5% that was set beforehand, as do its trends."], "members": [{"member": "Ni(EtCp)2", "note": "It's within the check. In the reference determinant of B2GP-PLYP-D3(BJ), Ni(EtCp)2⁺ at the neutral's structure is a mixture of spins (⟨S²⟩ is 1.41, against 0.75 for a pure doublet), which makes B2GP-PLYP-D3(BJ) less sure.", "ωB97M-V": 6.6, "PBE0-D3(BJ)": 6.43, "r²SCAN-D4": 6.1, "B2GP-PLYP-D3(BJ)": 6.62}, {"member": "Ni(EtCp)F", "note": "In ωB97M-V, Ni(EtCp)F⁺ at the neutral's structure is a mixture of spins (⟨S²⟩ is 1.27, against 0.75 for a pure doublet), and no energy is corrected for that.", "ωB97M-V": 8.49, "PBE0-D3(BJ)": 8.42, "r²SCAN-D4": 8.13, "B2GP-PLYP-D3(BJ)": 8.64}, {"member": "NiF2", "ωB97M-V": 12.5, "PBE0-D3(BJ)": 12.18, "r²SCAN-D4": 11.78, "B2GP-PLYP-D3(BJ)": 12.56, "CCSD(T)": 12.51}], "agreement": {"margin": 0.05, "all methods": {"on_each_member's_sign": {"agree": 3, "disagree": 0}, "on_each_pair's_order": {"agree": 3, "disagree": 0}}, "PBE0-D3(BJ) against ωB97M-V": {"on_each_member's_sign": {"agree": 3, "disagree": 0}, "on_each_pair's_order": {"agree": 3, "disagree": 0}, "mean_difference": -0.187, "mean_absolute_difference_as_percent_of_the_mean_size": 2.0, "mean_absolute_difference_in_changes_between_members_as_percent_of_their_mean_size": 4.2}, "r²SCAN-D4 against ωB97M-V": {"on_each_member's_sign": {"agree": 3, "disagree": 0}, "on_each_pair's_order": {"agree": 3, "disagree": 0}, "mean_difference": -0.527, "mean_absolute_difference_as_percent_of_the_mean_size": 5.7, "mean_absolute_difference_in_changes_between_members_as_percent_of_their_mean_size": 6.1}, "B2GP-PLYP-D3(BJ) against ωB97M-V": {"on_each_member's_sign": {"agree": 3, "disagree": 0}, "on_each_pair's_order": {"agree": 3, "disagree": 0}, "mean_difference": 0.0767, "mean_absolute_difference_as_percent_of_the_mean_size": 0.8, "mean_absolute_difference_in_changes_between_members_as_percent_of_their_mean_size": 2.2}}}, {"quantity": "the adiabatic ionisation energy, in eV", "methods_and_checks": ["Single points in PySCF, in a triple-zeta basis with diffuse functions (quadruple zeta for CCSD(T)), on ωB97X-D3(BJ) structures, with a shared spin–orbit shift and, unless the value is vertical, zero-point energy. A member may never have been made. Each ion has the lowest form that any start reached. Other isomers weren't searched for, and may lie lower. The check that follows covers only the members that are marked as within it. On 23 measured adiabatic ionisation energies of transition metals' compounds (small oxides, carbonyls, Cp compounds and three monofluorides), ωB97M-V is off by a mean of 0.22 eV (2.9%), which passes the limit of 5% that was set beforehand, as do its trends."], "members": [{"member": "Ni(EtCp)2", "note": "It's within the check. In the reference determinant of B2GP-PLYP-D3(BJ), Ni(EtCp)2⁺ is a mixture of spins (⟨S²⟩ is 1.24, against 0.75 for a pure doublet), which makes B2GP-PLYP-D3(BJ) less sure.", "ωB97M-V": 6.24, "PBE0-D3(BJ)": 6.1, "r²SCAN-D4": 5.76, "B2GP-PLYP-D3(BJ)": 6.1}, {"member": "Ni(EtCp)F", "note": "In ωB97M-V, Ni(EtCp)F⁺ is a mixture of spins (⟨S²⟩ is 1.16, against 0.75 for a pure doublet), and no energy is corrected for that.", "ωB97M-V": 8.22, "PBE0-D3(BJ)": 8.14, "r²SCAN-D4": 7.84, "B2GP-PLYP-D3(BJ)": 8.36}, {"member": "NiF2", "ωB97M-V": 12.28, "PBE0-D3(BJ)": 11.97, "r²SCAN-D4": 11.67, "B2GP-PLYP-D3(BJ)": 12.34, "CCSD(T)": 12.28}], "agreement": {"margin": 0.05, "all methods": {"on_each_member's_sign": {"agree": 3, "disagree": 0}, "on_each_pair's_order": {"agree": 3, "disagree": 0}}, "PBE0-D3(BJ) against ωB97M-V": {"on_each_member's_sign": {"agree": 3, "disagree": 0}, "on_each_pair's_order": {"agree": 3, "disagree": 0}, "mean_difference": -0.177, "mean_absolute_difference_as_percent_of_the_mean_size": 2.0, "mean_absolute_difference_in_changes_between_members_as_percent_of_their_mean_size": 3.8}, "r²SCAN-D4 against ωB97M-V": {"on_each_member's_sign": {"agree": 3, "disagree": 0}, "on_each_pair's_order": {"agree": 3, "disagree": 0}, "mean_difference": -0.49, "mean_absolute_difference_as_percent_of_the_mean_size": 5.5, "mean_absolute_difference_in_changes_between_members_as_percent_of_their_mean_size": 3.8}, "B2GP-PLYP-D3(BJ) against ωB97M-V": {"on_each_member's_sign": {"agree": 3, "disagree": 0}, "on_each_pair's_order": {"agree": 3, "disagree": 0}, "mean_difference": 0.02, "mean_absolute_difference_as_percent_of_the_mean_size": 1.3, "mean_absolute_difference_in_changes_between_members_as_percent_of_their_mean_size": 4.6}}}, {"quantity": "the adiabatic electron affinity, in eV", "methods_and_checks": ["Single points in PySCF, in a triple-zeta basis with diffuse functions (quadruple zeta for CCSD(T)), on ωB97X-D3(BJ) structures, with a shared spin–orbit shift and, unless the value is vertical, zero-point energy. A member may never have been made. Each ion has the lowest form that any start reached. Other isomers weren't searched for, and may lie lower. The check that follows covers only the members that are marked as within it. On 36 measured adiabatic electron affinities of transition metals' compounds (mostly oxides and carbonyls, with only two halides), ωB97M-V is off by a mean of 0.20 eV (9.8%), which passes the limit of 12% that was set beforehand, as do its trends."], "members": [{"member": "Ni(EtCp)2", "note": "Ni(EtCp)2⁻ has 2 stretched or broken Ni–C bonds (2.85, 2.92 Å). So this value isn't comparable with an intact ion's.", "ωB97M-V": 0.62, "PBE0-D3(BJ)": 0.57, "r²SCAN-D4": 0.45, "B2GP-PLYP-D3(BJ)": 1.21}, {"member": "Ni(EtCp)F", "note": "The double hybrid lies 0.63 eV outside the other functionals' range for this value. Either side may be wrong, as where one determinant describes a species badly.", "ωB97M-V": 1.2, "PBE0-D3(BJ)": 1.11, "r²SCAN-D4": 1.06, "B2GP-PLYP-D3(BJ)": 1.84}, {"member": "NiF2", "note": "In the reference determinant of B2GP-PLYP-D3(BJ), NiF2⁻ is a mixture of spins (⟨S²⟩ is 1.19, against 0.75 for a pure doublet), which makes B2GP-PLYP-D3(BJ) less sure.", "ωB97M-V": 2.22, "PBE0-D3(BJ)": 2.14, "r²SCAN-D4": 2.08, "B2GP-PLYP-D3(BJ)": 2.16, "CCSD(T)": 2.22}], "agreement": {"margin": 0.05, "all methods": {"on_each_member's_sign": {"agree": 3, "disagree": 0}, "on_each_pair's_order": {"agree": 3, "disagree": 0}}, "PBE0-D3(BJ) against ωB97M-V": {"on_each_member's_sign": {"agree": 3, "disagree": 0}, "on_each_pair's_order": {"agree": 3, "disagree": 0}, "mean_difference": -0.0733, "mean_absolute_difference_as_percent_of_the_mean_size": 5.4, "mean_absolute_difference_in_changes_between_members_as_percent_of_their_mean_size": 2.5}, "r²SCAN-D4 against ωB97M-V": {"on_each_member's_sign": {"agree": 3, "disagree": 0}, "on_each_pair's_order": {"agree": 3, "disagree": 0}, "mean_difference": -0.15, "mean_absolute_difference_as_percent_of_the_mean_size": 11.1, "mean_absolute_difference_in_changes_between_members_as_percent_of_their_mean_size": 1.9}, "B2GP-PLYP-D3(BJ) against ωB97M-V": {"on_each_member's_sign": {"agree": 3, "disagree": 0}, "on_each_pair's_order": {"agree": 3, "disagree": 0}, "mean_difference": 0.39, "mean_absolute_difference_as_percent_of_the_mean_size": 31.9, "mean_absolute_difference_in_changes_between_members_as_percent_of_their_mean_size": 43.8}}}, {"quantity": "the peak of the total cross section for ionisation by electrons, in Å²", "methods_and_checks": ["The binary-encounter-Bethe (BEB) model, on PySCF's Hartree–Fock orbitals with its threshold moved to DFT's ionisation energy, or on G₀W₀'s levels from ωB97X-D3(BJ). Both have core potentials beyond Ne. On 1 measured peak cross section of a transition metal's compound, BEB on Hartree–Fock's levels is off by 0.30 Å² (2.0%), but that is too few to judge."], "members": [{"member": "Ni(EtCp)2", "BEB on Hartree–Fock's levels": 34.0, "BEB on G₀W₀'s levels": 39.5}, {"member": "Ni(EtCp)F", "BEB on Hartree–Fock's levels": 17.9, "BEB on G₀W₀'s levels": 20.7}, {"member": "NiF2", "BEB on Hartree–Fock's levels": 4.67, "BEB on G₀W₀'s levels": 5.67}], "agreement": {"BEB on G₀W₀'s levels against BEB on Hartree–Fock's levels": {"on_each_member's_sign": {"agree": 3, "disagree": 0}, "on_each_pair's_order": {"agree": 3, "disagree": 0}, "mean_difference": 3.1, "mean_absolute_difference_as_percent_of_the_mean_size": 16.4, "mean_absolute_difference_in_changes_between_members_as_percent_of_their_mean_size": 15.3}}}, {"quantity": "the mean static electronic polarisability, in Å³", "methods_and_checks": ["ωB97M-V without its VV10 term, in PySCF, with all electrons in x2c-TZVPPall and diffuse functions. The polarisability is the electronic part alone, from the dipole in small static fields. The check that follows covers only the members that are marked as within it. On 16 measured polarisabilities (of hydrides, halides, three metallocenes and OsO4), ωB97M-V is off by a mean of 0.31 Å³ (3.6%), which passes the limit of 6% that was set beforehand, as do its trends."], "members": [{"member": "Ni(EtCp)2", "ωB97M-V": 26.2}, {"member": "Ni(EtCp)F", "ωB97M-V": 14.6}, {"member": "NiF2", "ωB97M-V": 3.47}]}]}